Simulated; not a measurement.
{"formula": "SrMgAuGa2", "space_group": "Imm2", "property": "electric field gradients and quadrupole couplings", "method": {"name": "r²SCAN", "program": "dft", "known_error": "These runs use's own PAW data, which differ from the ground state's."}, "notes": ["The gradients are for atoms at rest. Vzz is the tensor's principal value of largest size. A coupling is the size of eQVzz/h, for the isotope's tabulated quadrupole moment Q (Stone, IAEA, INDC(NDS)-0833, 2021). A site's number counts its element's sites in the structure's order.", "Spin–orbit coupling is left out, which can move the gradients at and beside Au. In our tests it moved some heavy elements' by next to nothing, and Bi's in Bi₂Se₃ by over half."], "caution": "Some of these results are doubtful; see the notes after them.", "structure": {"cell": {"a": 4.322, "b": 4.459, "c": 11.459}, "sites": [["Sr", "2a", 0, 0, 0], ["Mg", "2b", 0, 0.5, 0.25], ["Au", "2a", 0, 0, 0.6126], ["Ga", "2a", 0, 0, 0.3865], ["Ga", "2b", 0, 0.5, 0.7527]], "relaxed_in": "r²SCAN", "starting_structure": "a calculated one from the Alexandria database"}, "values": {"sites": {"Sr": {"Vzz_1e21_V_per_m2": 4.39, "asymmetry": 0.12, "isotope": "87Sr", "quadrupole_coupling_size_MHz": 32.4, "highest_NQR_line_MHz": 5.39}, "Mg": {"Vzz_1e21_V_per_m2": -0.4, "asymmetry": 0.34, "isotope": "25Mg", "quadrupole_coupling_size_MHz": 1.92, "highest_NQR_line_MHz": 0.564}, "Au": {"Vzz_1e21_V_per_m2": 17.6, "asymmetry": 0.35, "Vzz_axis": "along a", "isotope": "197Au", "quadrupole_coupling_size_MHz": 233, "highest_NQR_line_MHz": 119}, "Ga1": {"Vzz_1e21_V_per_m2": 0.99, "asymmetry": 0.75, "isotope": "69Ga", "quadrupole_coupling_size_MHz": 4.09, "highest_NQR_line_MHz": 2.23}, "Ga2": {"Vzz_1e21_V_per_m2": -2.0, "asymmetry": 0.63, "isotope": "69Ga", "quadrupole_coupling_size_MHz": 8.26, "highest_NQR_line_MHz": 4.4}}}, "ground_state": {"method": "r²SCAN", "program": "dft", "energy_above_hull_meV_per_atom": 27, "magnetic_order": "none"}, "notes_on_the_results": {"notes": ["By Löwdin's projections in the DFT code, Au's d orbitals hold 9.66 electrons, and dxy + dx²−y² − (dxz + dyz)/2 − dz² is −0.03, with z along the axis of Vzz. These counts move charge from anions to cations, so they compare only between sites with like neighbours, and to about 0.03 electron. A positive imbalance makes Vzz more positive, but uneven p orbitals, which aren't counted, often outweigh it.", "The gradient at Au is less sure than the known error says. Those of linear gold(I) were 11 to 38% too small, and those of square-planar gold(III) up to 1.9 mm/s off, most of all where the measured one is near zero.", "At Sr, Mg, Ga1 and Ga2, a coarser mesh of k-points may change the gradient by up to a quarter, or by 0.04 × 10²¹ V/m² where it is small."]}, "run_times": {"this_property": ["r²SCAN single point with electric field gradients (5 atoms, 3,840 k-points): 83 s on 4 vCPUs (Intel Xeon).", "r²SCAN single point with electric field gradients on a coarser k-mesh as a check (5 atoms, 1,600 k-points): 82 s on 4 vCPUs (Intel Xeon).", "r²SCAN single point (5 atoms, 864 k-points): 34 s on 4 vCPUs (AMD EPYC).", "Together these used 13 vCPU-minutes."]}}